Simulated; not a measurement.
{"formula": "Mg8B5N10I", "space_group": "Imma", "property": "point defect", "of": {"defect": "interstitial H"}, "method": {"name": "r²SCAN supercell at one k-point, searched from several starting structures in PBEsol, corrected for its size, and set against HSE06's band edges", "program": "VASP 6.6.1, with our DFT code for the band edges and the permittivity, and pydefect 0.10.1 for the correction", "known_error": "Hydrogen's levels were 0.07 eV from measured ones on average in eight semiconductors, though in wide gaps it came out deep where a shallow state is also seen; formation energies were 0.5 eV off for Schottky and Frenkel pairs, nearly all in halides, and a like calculation of neutral oxygen vacancies was 0.8 eV off."}, "notes": ["Charges from +1 to −1 were calculated, in a supercell of 96 atoms whose images lie 9.9 Å apart. There, at one mean-value k-point, away from Γ, VASP relaxed twelve defect structures with PBEsol, and then, with r²SCAN, the best at each charge that the defect held. A relaxation stops, often at its first step in the second functional, once it is predicted to gain under 4 meV more in the first or 8 meV in the second, and that gain is counted. One that runs out of steps may have up to 50 meV left. The size correction (after Kumagai and Oba) uses a static permittivity of 5.2 to 7.2 by axis.", "Only its likeliest places were calculated, so a lower one may have been missed. Only the nearest neighbours are listed, so longer bonds may be left out. HSE06 often makes so wide a gap too narrow, by a few tenths of an eV or, in the widest, by over 2 eV, so levels may lie further from one edge or both than is given, and one just inside the true gap may be missed. The edges' error also passes into the formation energies of charged states, and of those with a shallow or localised carrier.", "The remaining notes are on the crystal's structure and ground state.", "The gap in r²SCAN is typically 20 to 30% too narrow, by our tests."], "structure": {"cell": {"a": 9.347, "b": 13.526, "c": 11.18}, "sites": [["Mg", "8f", 0.2487, 0, 0], ["Mg", "8g", 0.25, 0.0657, 0.25], ["Mg", "8g", 0.25, 0.6452, 0.25], ["Mg", "8i", 0.2039, 0.25, 0.0252], ["B", "4e", 0, 0.25, 0.8463], ["B", "8h", 0, 0.0443, 0.6481], ["B", "8h", 0, 0.1138, 0.0994], ["N", "8i", 0.1425, 0.25, 0.8492], ["N", "16j", 0.1424, 0.0432, 0.65], ["N", "16j", 0.1431, 0.1152, 0.0972], ["I", "4e", 0, 0.25, 0.4031]], "relaxed_in": "r²SCAN", "starting_structure": "a measured one from the Crystallography Open Database"}, "values": {"host_band_gap_eV": 3.93, "stable_charges": [1, -1], "transition_levels": [{"charges": "+1/-1", "above_valence_band_eV": 2.83, "below_conduction_band_eV": 1.1}], "formation_energy_with_fermi_level_at_valence_band_top_eV": {"+1": -0.9, "0": 2.87, "-1": 4.75}, "formation_energy_with_fermi_level_in_mid_gap_eV": 1.06, "growth_for_these_energies": {"favours_the_defect": "most", "chemical_potentials_from_elements_at_0_K_eV": {"H": -0.71}, "in_equilibrium_with": ["H₂ gas at 1000 K and 1 bar"]}}, "ground_state": {"method": "r²SCAN", "program": "our DFT code", "energy_above_hull_meV_per_atom": 13, "magnetic_order": "none"}, "notes_on_the_results": {"notes": ["Aligned by the mean electrostatic potential, HSE06's valence-band top lies 0.57 eV below r²SCAN's, and its conduction-band bottom 0.19 eV above r²SCAN's, whose gap is 3.17 eV with the supercell's settings. These values leave out spin–orbit coupling, which hardly changes the ground state's gap. Unless it is said below, a deep level stays put while those edges move, so its depth changes by that edge's shift.", "The level (+1/−1) takes more than one electron at once (negative U), and there the charge 0 lies 0.94 eV higher.", "At a charge of +1, it has 1 N at 1.04 Å. At a charge of −1, it has 1 B at 1.30 Å.", "H₂ is taken as no richer than at 1000 K and 1 bar, and all else is at 0 K. Steam and hydrogen's other gaseous compounds are counted only as solids at 0 K, so in a crystal that hydrogen reduces easily the true formation energy is higher. With the Fermi level less than 0.90 eV above the valence-band top its energy is below zero, so it would form until it had pushed the Fermi level back."]}, "run_times": {"this_property": ["Our DFT code, HSE06 single point (48 atoms, 2×2×2 k-mesh): 2.1 min on 16 vCPUs (Intel Xeon).", "Our DFT code, r²SCAN single point with band energies (48 atoms, 3×3×3 k-mesh, bands at 4 k-points): 8 s on 16 vCPUs (AMD EPYC).", "Our DFT code, r²SCAN DFPT Γ-point phonons, permittivity and Born charges with their ground state (48 atoms, 16 k-points, further k-points of its own for the field's response): 1.8 min on 16 vCPUs (AMD EPYC).", "pydefect, finite-size charge corrections, 12 runs: 2 to 3 s each on 4 vCPUs (AMD EPYC), summing to 35 s.", "Its runs, timed or not, include those on the perfect crystal, and any on an element, but not those behind its hull of competing phases."]}}